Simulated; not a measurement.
{"material": "amorphous SiO₂/largely crystalline HfO₂ with an oxide layer of Ra", "family": "dipole layers between amorphous silica and largely crystalline hafnia", "design": {"dopant": "Ra", "codopant": null, "share": 50}, "added_cations_1e14_per_cm2": {"Ra": 7.26}, "method": "Learned potentials made this structure. NEP89 quenched the two films, and PET-MAD relaxed them, and then, with every mass set to 25 u, melted the middle of the stack at 5000 K, held it at 3200 K for 4.5 ps, cooled it to 1400 K in 9 ps and then to 100 K, and relaxed it. r²SCAN at 500 eV (PAW, Γ point, dipole correction) then relaxed it for up to 12 steps, towards 0.12 eV/Å. Atoms tagged 0 stayed where the potentials put them, and those tagged 2 moved as one body. The undoped stacks' and crystalline oxides' values were calculated beforehand in the DFT code, with the same PAW files. A threshold shift is the vacuum step of a blank, which is the same stack with a layer of HfO₂, less this stack's.", "check_against_measurements": "This method missed its check: for six elements, differences between mean shifts were 0.32 V off, where 0.25 was allowed and predicting no change gives 0.44. That supports a large change's direction, and not its size. The other quantities are unchecked. No measured shift was compared for Ra.", "limits": "There is no silicon channel, gate metal or fixed charge, and the layer was put at the interface by hand. The potentials have no explicit long-range electrostatics. PET-MAD's energies favour large dipoles more than r²SCAN's do, so it probably exaggerates differences between layers. The slab's free faces can set its gap. The melt's height is fixed by an assumed volume for each oxide, which the added thickness mostly repeats.", "note": "This is one small glass. Its step scatters from glass to glass by 0.6 to 1.2 V, depending on the layer, so only the mean of many is a prediction. A state's shares are as the DFT code divides it among the atoms, and another division would give other shares.", "zero_of_the_shifts": "The blank only adds HfO₂ to HfO₂, which should shift nothing, yet its vacuum step lies 0.26 ± 0.05 V from that of the stack with no layer, for an unknown cause. So the zero of these shifts is unsure by about that much, and those from the blank were mostly more negative than the measured ones.", "threshold_shift_of_all_cells_V": {"mean": -1.057, "standard_error": 0.083, "cells": 127, "mean_from_the_stack_with_no_layer": -0.793}, "r2SCAN": {"vacuum_step_hafnia_less_silica_eV": -0.989, "slab_gap_eV": 3.466, "highest_filled_state_shares": {"O": 0.94, "Si": 0.0, "Hf": 0.02, "Ra": 0.04}, "lowest_empty_state_shares": {"O": 0.42, "Si": 0.0, "Hf": 0.58, "Ra": 0.01}, "threshold_shift_V": -0.701, "largest_force_left_eV_per_angstrom": 2.861, "dopants": {"Ra": {"effective_coordination_number": 6.01, "oxygen_bond_angstrom": 2.8, "share_of_its_oxygens_on_Si": 0.32, "share_of_its_oxygens_on_Hf": 0.68}}, "Si_O_Si_bridges": 44, "oxygens_on_one_Si": 7, "O_O_bonds": 0}, "structure_from_the_learned_potentials": {"cell_angstrom": [10.5, 10.5, 30.0], "elements": "O O O O O O O O O Si O O Si Si O Si Si Si O O O O O O O Si O O O O O Si O O O O O O O O O O Si Si Si O Si O O O Si O O O Si Si O O Si Si Si O Si O Si Si O O Si O Si Si O Hf O O O O O O O Hf Hf O O O Hf Hf O Hf O O O Hf Hf O Hf O O O Hf O O O O O O Hf O O O O Hf O O Hf O Hf Hf O O O O Hf O Hf O O O O O Hf O Hf Hf O Hf Hf O Hf O Hf O O O Ra Ra Ra O Ra O O O Ra O Ra O O Ra Ra", "tags": "1001000100101011101011011101100011011110001100100000001011101111101100002221211212211121211222111111121212112122211111221221121112222212212221221111111111111111", "positions_angstrom": [[2.615, 2.131, 10.294], [7.977, 2.748, 6.847], [0.426, 9.484, 7.429], [0.11, 9.716, 12.636], [2.584, 2.646, 5.719], [4.185, 0.449, 6.181], [9.515, 9.741, 5.243], [1.727, 5.518, 9.944], [2.039, 4.202, 7.746], [7.746, 1.691, 8.042], [0.448, 7.548, 10.776], [6.371, 1.012, 7.586], [2.285, 0.777, 9.421], [0.568, 9.525, 5.803], [5.521, 6.68, 16.124], [5.243, 4.863, 9.595], [1.652, 7.056, 14.055], [9.56, 9.828, 8.217], [5.554, 0.642, 10.197], [1.297, 8.131, 5.306], [8.615, 6.38, 9.983], [3.324, 10.075, 9.652], [8.597, 4.931, 5.606], [9.316, 9.114, 9.676], [7.487, 2.242, 9.548], [2.268, 2.16, 11.888], [0.085, 3.268, 6.218], [2.312, 8.397, 14.59], [5.376, 5.878, 10.865], [8.351, 9.051, 7.462], [9.152, 0.88, 8.047], [5.559, 10.349, 6.839], [5.661, 1.09, 14.242], [2.08, 5.782, 14.956], [2.138, 6.81, 7.481], [0.916, 0.168, 10.137], [8.733, 8.007, 12.017], [5.063, 3.33, 10.162], [2.443, 0.515, 12.309], [9.245, 4.48, 8.189], [2.243, 1.184, 7.872], [7.773, 6.522, 7.557], [9.356, 7.733, 10.525], [1.802, 6.732, 11.012], [9.147, 3.828, 6.681], [1.614, 5.299, 5.423], [6.708, 2.03, 13.555], [8.038, 7.598, 5.22], [1.598, 0.23, 5.47], [6.657, 4.666, 8.816], [1.607, 3.85, 6.227], [4.051, 5.562, 8.739], [10.165, 6.702, 6.586], [6.602, 9.758, 5.699], [6.128, 2.12, 10.414], [1.216, 6.734, 6.146], [0.575, 1.919, 12.052], [4.806, 7.294, 12.878], [4.899, 9.768, 9.608], [2.69, 1.112, 6.302], [4.699, 7.331, 11.297], [1.939, 6.324, 12.564], [9.645, 8.542, 13.278], [5.447, 8.601, 10.595], [0.867, 0.295, 11.772], [8.066, 5.465, 8.737], [2.831, 3.232, 12.865], [6.579, 2.281, 11.987], [8.619, 6.443, 6.184], [5.19, 9.317, 8.07], [2.451, 5.576, 8.494], [8.099, 9.102, 5.85], [5.488, 4.013, 22.963], [4.018, 7.513, 24.35], [2.723, 2.266, 24.725], [6.502, 5.975, 21.127], [5.165, 9.263, 24.776], [1.301, 9.502, 21.101], [7.733, 2.89, 14.345], [8.018, 4.014, 22.773], [2.764, 7.759, 19.951], [6.605, 5.763, 23.254], [1.354, 2.266, 23.25], [10.42, 3.795, 19.315], [5.523, 4.575, 18.405], [9.389, 6.057, 20.43], [1.355, 9.265, 23.248], [0.744, 7.546, 20.447], [10.416, 2.263, 24.777], [7.644, 0.621, 20.625], [7.744, 7.648, 18.531], [2.724, 9.268, 24.723], [2.722, 5.769, 24.724], [4.018, 0.513, 24.353], [9.195, 3.898, 20.9], [6.61, 2.273, 21.174], [2.442, 3.96, 20.52], [10.027, 1.925, 16.584], [6.263, 0.528, 19.126], [7.291, 9.871, 16.689], [6.084, 9.354, 18.093], [2.768, 7.515, 22.766], [4.143, 2.853, 20.432], [5.163, 5.762, 24.776], [9.047, 0.443, 19.201], [7.972, 5.766, 24.729], [0.376, 4.664, 16.909], [6.47, 6.158, 17.71], [0.238, 4.015, 22.964], [6.739, 9.214, 21.094], [0.239, 7.515, 22.963], [10.416, 9.265, 24.776], [9.269, 7.514, 24.356], [1.446, 2.233, 21.131], [4.053, 5.338, 20.697], [9.747, 5.462, 18.268], [0.393, 7.149, 18.479], [0.241, 0.648, 20.388], [4.017, 4.012, 24.354], [8.018, 0.514, 22.771], [1.309, 0.978, 18.74], [7.974, 2.266, 24.73], [8.02, 7.513, 22.771], [5.745, 4.048, 20.334], [1.379, 5.7, 21.156], [6.606, 2.265, 23.256], [9.516, 8.751, 20.576], [7.76, 3.997, 19.622], [4.429, 9.722, 17.212], [2.768, 0.515, 22.767], [5.49, 0.515, 22.963], [9.271, 0.513, 24.354], [0.239, 0.514, 22.959], [1.353, 5.766, 23.25], [4.4, 7.193, 20.846], [5.165, 2.264, 24.78], [6.606, 9.264, 23.253], [1.09, 2.755, 17.577], [5.492, 7.514, 22.962], [9.268, 4.014, 24.357], [7.974, 9.267, 24.728], [7.967, 7.55, 20.561], [2.766, 4.015, 22.769], [10.415, 5.765, 24.778], [9.303, 1.934, 21.152], [0.219, 3.735, 14.433], [3.67, 0.399, 20.125], [2.85, 6.392, 17.404], [0.014, 7.302, 13.903], [6.234, 8.792, 14.482], [5.296, 7.547, 19.082], [3.185, 7.503, 10.7], [2.453, 4.002, 18.587], [7.597, 2.336, 17.15], [2.196, 2.609, 15.979], [9.803, 9.464, 16.941], [8.154, 5.309, 17.088], [8.766, 9.162, 14.428], [4.445, 4.934, 13.966], [3.135, 0.38, 15.188]]}, "structure_after_r2SCAN": {"cell_angstrom": [10.5, 10.5, 30.0], "elements": "O O O O O O O O O Si O O Si Si O Si Si Si O O O O O O O Si O O O O O Si O O O O O O O O O O Si Si Si O Si O O O Si O O O Si Si O O Si Si Si O Si O Si Si O O Si O Si Si O Hf O O O O O O O Hf Hf O O O Hf Hf O Hf O O O Hf Hf O Hf O O O Hf O O O O O O Hf O O O O Hf O O Hf O Hf Hf O O O O Hf O Hf O O O O O Hf O Hf Hf O Hf Hf O Hf O Hf O O O Ra Ra Ra O Ra O O O Ra O Ra O O Ra Ra", "tags": "1001000100101011101011011101100011011110001100100000001011101111101100002221211212211121211222111111121212112122211111221221121112222212212221221111111111111111", "positions_angstrom": [[2.81, 2.012, 10.354], [7.977, 2.748, 6.847], [0.426, 9.484, 7.429], [-0.175, 10.049, 12.612], [2.584, 2.646, 5.719], [4.185, 0.449, 6.181], [9.515, 9.741, 5.243], [1.673, 5.531, 9.915], [2.039, 4.202, 7.746], [7.746, 1.691, 8.042], [0.391, 7.548, 10.861], [6.371, 1.012, 7.586], [2.266, 0.766, 9.434], [0.568, 9.525, 5.803], [4.682, 7.15, 16.447], [5.24, 4.855, 9.579], [1.345, 7.01, 14.058], [9.56, 9.828, 8.217], [5.382, 0.63, 10.103], [1.297, 8.131, 5.306], [8.612, 6.394, 9.981], [3.178, 9.932, 9.572], [8.597, 4.931, 5.606], [9.344, 9.113, 9.654], [7.42, 2.177, 9.571], [2.627, 2.006, 12.0], [0.085, 3.268, 6.218], [2.312, 8.166, 14.557], [5.427, 5.877, 10.805], [8.351, 9.051, 7.462], [9.152, 0.88, 8.047], [5.559, 10.349, 6.839], [4.845, 0.912, 13.991], [1.375, 5.738, 15.046], [2.138, 6.81, 7.481], [0.808, 0.371, 10.138], [8.602, 8.159, 11.965], [4.992, 3.309, 9.998], [2.433, 0.315, 12.284], [9.245, 4.48, 8.189], [2.243, 1.184, 7.872], [7.773, 6.522, 7.557], [9.313, 7.767, 10.554], [1.726, 6.68, 11.068], [9.147, 3.828, 6.681], [1.614, 5.299, 5.423], [5.552, 2.226, 13.496], [8.038, 7.598, 5.22], [1.598, 0.23, 5.47], [6.657, 4.666, 8.816], [1.607, 3.85, 6.227], [4.051, 5.562, 8.739], [10.165, 6.702, 6.586], [6.602, 9.758, 5.699], [5.992, 2.087, 10.371], [1.216, 6.734, 6.146], [0.894, 2.117, 12.222], [4.814, 7.178, 12.872], [4.78, 9.711, 9.596], [2.69, 1.112, 6.302], [4.68, 7.252, 11.308], [1.737, 6.195, 12.608], [9.4, 8.815, 13.256], [5.344, 8.583, 10.61], [0.828, 0.463, 11.791], [8.066, 5.465, 8.737], [3.612, 2.847, 12.93], [6.25, 2.225, 11.978], [8.619, 6.443, 6.184], [5.19, 9.317, 8.07], [2.451, 5.576, 8.494], [8.099, 9.102, 5.85], [4.204, 4.26, 23.13], [2.734, 7.761, 24.517], [1.439, 2.514, 24.892], [5.252, 6.214, 21.279], [3.881, 9.51, 24.943], [0.072, 9.769, 21.283], [5.964, 3.406, 14.452], [6.734, 4.262, 22.94], [1.59, 8.047, 20.156], [5.321, 6.01, 23.421], [0.07, 2.513, 23.418], [9.011, 3.92, 19.317], [4.272, 4.915, 18.538], [8.064, 6.275, 20.419], [0.071, 9.512, 23.415], [-0.412, 7.815, 20.569], [9.132, 2.51, 24.944], [6.294, 0.904, 20.783], [6.472, 8.2, 18.753], [1.44, 9.515, 24.89], [1.438, 6.016, 24.891], [2.734, 0.76, 24.52], [7.895, 4.162, 20.967], [5.196, 2.464, 21.385], [1.178, 4.2, 20.65], [8.796, 2.171, 16.694], [4.992, 0.738, 19.243], [5.955, 10.295, 16.688], [4.845, 9.617, 18.132], [1.484, 7.762, 22.933], [2.82, 3.083, 20.423], [3.879, 6.01, 24.943], [7.746, 0.688, 19.414], [6.688, 6.013, 24.897], [-0.703, 4.789, 16.787], [5.413, 6.491, 18.05], [-1.046, 4.263, 23.131], [5.481, 9.476, 21.299], [-1.045, 7.763, 23.13], [9.132, 9.512, 24.943], [7.985, 7.762, 24.523], [0.131, 2.517, 21.291], [2.775, 5.576, 20.895], [8.88, 5.628, 18.254], [-0.672, 7.43, 18.59], [-1.082, 0.889, 20.6], [2.733, 4.26, 24.521], [6.734, 0.762, 22.938], [-0.027, 1.176, 18.923], [6.69, 2.514, 24.898], [6.736, 7.761, 22.939], [4.414, 4.264, 20.467], [0.058, 5.94, 21.302], [5.322, 2.512, 23.423], [8.345, 8.993, 20.766], [6.372, 4.041, 19.852], [2.987, 9.864, 17.632], [1.484, 0.762, 22.934], [4.206, 0.762, 23.131], [7.987, 0.76, 24.521], [-1.045, 0.762, 23.127], [0.069, 6.014, 23.417], [3.227, 7.415, 21.025], [3.881, 2.511, 24.947], [5.322, 9.512, 23.42], [-0.113, 2.847, 17.646], [4.208, 7.761, 23.13], [7.984, 4.261, 24.524], [6.69, 9.514, 24.896], [6.781, 7.846, 20.732], [1.482, 4.262, 22.936], [9.131, 6.012, 24.945], [7.99, 2.204, 21.345], [-0.418, 3.836, 14.424], [2.386, 0.543, 20.241], [1.915, 6.886, 17.508], [-0.188, 7.586, 13.816], [5.846, 8.953, 14.362], [4.096, 7.726, 19.285], [3.134, 7.409, 10.794], [1.013, 4.355, 18.726], [6.383, 2.662, 17.332], [1.03, 2.405, 16.138], [8.609, 9.915, 17.197], [7.109, 5.635, 17.459], [8.47, 9.404, 14.384], [4.1, 5.218, 14.418], [2.467, 0.327, 15.287]]}, "run_times": ["melt and quench of 2 cells with the learned potential PET-MAD, 64 runs (160 atoms): 1,939 to 7,159 s each on 4 vCPUs (AMD EPYC, Intel Xeon).", "r²SCAN relaxation, 127 runs (160 atoms): 325 to 2,593 s each on 16 vCPUs (AMD EPYC, Intel Xeon).", "HSE06 single point, 4 runs (160 atoms): 514 to 801 s each on 16 vCPUs (AMD EPYC, Intel Xeon)."]}